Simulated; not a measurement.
{"series": "Ions by the loss of Cl from RuCl2Brₙ, in the gas", "what_changes": "the number of Br ligands, n", "about": "These values are gathered from the members' own records, and the series may have further members that aren't given here. A pair of members is compared in the methods that have both. The methods disagree on it if two put it in opposite orders, each by more than any stated margin, and it's otherwise too close to tell if one is within that margin. Signs are counted likewise. A percentage is null where the mean size is within the margin. Agreement between methods doesn't show that they're right.", "quantities": [{"quantity": "the threshold at 0 K of dissociative attachment, with the electron on what is lost, in eV", "methods_and_checks": ["A threshold is the least energy that an electron has to bring for the parts at rest, with no barrier or resonance calculated, and a negative one means that the step gives out energy. Single points in PySCF, in a triple-zeta basis with diffuse functions (quadruple zeta for CCSD(T)), on ωB97X-D3(BJ) structures, with a shared spin–orbit shift and, unless the value is vertical, zero-point energy. A member may never have been made. Each ion has the lowest form that any start reached. Other isomers weren't searched for, and may lie lower. Thresholds of attachment aren't checked against measurements."], "members": [{"member": "e⁻ + RuCl2 → RuCl + Cl⁻", "ωB97M-V": 0.23, "PBE0-D3(BJ)": 0.48, "r²SCAN-D4": 0.65, "B2GP-PLYP-D3(BJ)": 0.41, "CCSD(T)": 0.53}, {"member": "e⁻ + RuCl2Br → RuClBr + Cl⁻", "ωB97M-V": -1.21, "PBE0-D3(BJ)": -0.99, "r²SCAN-D4": -0.7, "B2GP-PLYP-D3(BJ)": -0.98, "CCSD(T)": -1.08}, {"member": "e⁻ + RuCl2Br2 → RuClBr2 + Cl⁻", "ωB97M-V": -1.16, "PBE0-D3(BJ)": -1.04, "r²SCAN-D4": -0.91, "B2GP-PLYP-D3(BJ)": -0.77, "CCSD(T)": -1.07}], "agreement": {"margin": 0.05, "all methods": {"on_each_member's_sign": {"agree": 3, "disagree": 0}, "on_each_pair's_order": {"agree": 2, "disagree": 1}}, "PBE0-D3(BJ) against ωB97M-V": {"on_each_member's_sign": {"agree": 3, "disagree": 0}, "on_each_pair's_order": {"agree": 2, "disagree": 0, "too_close_to_tell": 1}, "mean_difference": 0.197, "mean_absolute_difference_as_percent_of_the_mean_size": 22.7, "mean_absolute_difference_in_changes_between_members_as_percent_of_their_mean_size": 9.0}, "r²SCAN-D4 against ωB97M-V": {"on_each_member's_sign": {"agree": 3, "disagree": 0}, "on_each_pair's_order": {"agree": 2, "disagree": 0, "too_close_to_tell": 1}, "mean_difference": 0.393, "mean_absolute_difference_as_percent_of_the_mean_size": 45.4, "mean_absolute_difference_in_changes_between_members_as_percent_of_their_mean_size": 18.1}, "B2GP-PLYP-D3(BJ) against ωB97M-V": {"on_each_member's_sign": {"agree": 3, "disagree": 0}, "on_each_pair's_order": {"agree": 2, "disagree": 0, "too_close_to_tell": 1}, "mean_difference": 0.267, "mean_absolute_difference_as_percent_of_the_mean_size": 30.8, "mean_absolute_difference_in_changes_between_members_as_percent_of_their_mean_size": 14.6}, "CCSD(T) against ωB97M-V": {"on_each_member's_sign": {"agree": 3, "disagree": 0}, "on_each_pair's_order": {"agree": 2, "disagree": 0, "too_close_to_tell": 1}, "mean_difference": 0.173, "mean_absolute_difference_as_percent_of_the_mean_size": 20.0, "mean_absolute_difference_in_changes_between_members_as_percent_of_their_mean_size": 14.6}}}, {"quantity": "the threshold at 0 K of dissociative ionisation, in eV", "methods_and_checks": ["A threshold is the least energy that an electron has to bring for the parts at rest, with no barrier or resonance calculated, and a negative one means that the step gives out energy. Single points in PySCF, in a triple-zeta basis with diffuse functions (quadruple zeta for CCSD(T)), on ωB97X-D3(BJ) structures, with a shared spin–orbit shift and, unless the value is vertical, zero-point energy. A member may never have been made. Each ion has the lowest form that any start reached. Other isomers weren't searched for, and may lie lower. The check that follows covers only the members that are marked as within it. On 16 measured thresholds of dissociative ionisation (of halomethanes, three hydrides and three carbonyls), ωB97M-V is off by a mean of 0.25 eV (2.1%), which passes the limit of 3% that was set beforehand, as do its trends."], "members": [{"member": "e⁻ + RuCl2 → RuCl⁺ + Cl + 2 e⁻", "ωB97M-V": 12.11, "PBE0-D3(BJ)": 12.15, "r²SCAN-D4": 12.27, "B2GP-PLYP-D3(BJ)": 12.09, "CCSD(T)": 12.17}, {"member": "e⁻ + RuCl2Br → RuClBr⁺ + Cl + 2 e⁻", "ωB97M-V": 11.97, "PBE0-D3(BJ)": 11.97, "r²SCAN-D4": 12.09, "B2GP-PLYP-D3(BJ)": 11.95, "CCSD(T)": 11.99}, {"member": "e⁻ + RuCl2Br2 → RuClBr2⁺ + Cl + 2 e⁻", "note": "The quintet of RuClBr2⁺ lies too close to its triplet to be sure of its spin.", "ωB97M-V": 11.84, "PBE0-D3(BJ)": 11.65, "r²SCAN-D4": 11.59, "B2GP-PLYP-D3(BJ)": 11.67, "CCSD(T)": 11.64}], "agreement": {"margin": 0.05, "all methods": {"on_each_member's_sign": {"agree": 3, "disagree": 0}, "on_each_pair's_order": {"agree": 3, "disagree": 0}}, "PBE0-D3(BJ) against ωB97M-V": {"on_each_member's_sign": {"agree": 3, "disagree": 0}, "on_each_pair's_order": {"agree": 3, "disagree": 0}, "mean_difference": -0.05, "mean_absolute_difference_as_percent_of_the_mean_size": 0.6, "mean_absolute_difference_in_changes_between_members_as_percent_of_their_mean_size": 85.2}, "r²SCAN-D4 against ωB97M-V": {"on_each_member's_sign": {"agree": 3, "disagree": 0}, "on_each_pair's_order": {"agree": 3, "disagree": 0}, "mean_difference": 0.01, "mean_absolute_difference_as_percent_of_the_mean_size": 1.5, "mean_absolute_difference_in_changes_between_members_as_percent_of_their_mean_size": 151.9}, "B2GP-PLYP-D3(BJ) against ωB97M-V": {"on_each_member's_sign": {"agree": 3, "disagree": 0}, "on_each_pair's_order": {"agree": 3, "disagree": 0}, "mean_difference": -0.07, "mean_absolute_difference_as_percent_of_the_mean_size": 0.6, "mean_absolute_difference_in_changes_between_members_as_percent_of_their_mean_size": 55.6}, "CCSD(T) against ωB97M-V": {"on_each_member's_sign": {"agree": 3, "disagree": 0}, "on_each_pair's_order": {"agree": 3, "disagree": 0}, "mean_difference": -0.04, "mean_absolute_difference_as_percent_of_the_mean_size": 0.8, "mean_absolute_difference_in_changes_between_members_as_percent_of_their_mean_size": 96.3}}}, {"quantity": "the threshold at 0 K of dissociative attachment, with the electron on what remains, in eV", "methods_and_checks": ["A threshold is the least energy that an electron has to bring for the parts at rest, with no barrier or resonance calculated, and a negative one means that the step gives out energy. Single points in PySCF, in a triple-zeta basis with diffuse functions (quadruple zeta for CCSD(T)), on ωB97X-D3(BJ) structures, with a shared spin–orbit shift and, unless the value is vertical, zero-point energy. A member may never have been made. Each ion has the lowest form that any start reached. Other isomers weren't searched for, and may lie lower. Thresholds of attachment aren't checked against measurements."], "members": [{"member": "e⁻ + RuCl2 → RuCl⁻ + Cl", "ωB97M-V": 2.57, "PBE0-D3(BJ)": 2.67, "r²SCAN-D4": 2.71, "B2GP-PLYP-D3(BJ)": 2.52, "CCSD(T)": 2.48}, {"member": "e⁻ + RuCl2Br → RuClBr⁻ + Cl", "ωB97M-V": -0.44, "PBE0-D3(BJ)": -0.01, "r²SCAN-D4": 0.35, "B2GP-PLYP-D3(BJ)": -0.21, "CCSD(T)": -0.29}, {"member": "e⁻ + RuCl2Br2 → RuClBr2⁻ + Cl", "note": "CCSD(T) is unsure, since its triples move it by 0.87 eV for this value.", "ωB97M-V": -1.48, "PBE0-D3(BJ)": -1.14, "r²SCAN-D4": -0.75, "B2GP-PLYP-D3(BJ)": -0.91, "CCSD(T)": -1.38}], "agreement": {"margin": 0.05, "all methods": {"on_each_member's_sign": {"agree": 2, "disagree": 1}, "on_each_pair's_order": {"agree": 3, "disagree": 0}}, "PBE0-D3(BJ) against ωB97M-V": {"on_each_member's_sign": {"agree": 2, "disagree": 0, "too_close_to_tell": 1}, "on_each_pair's_order": {"agree": 3, "disagree": 0}, "mean_difference": 0.29, "mean_absolute_difference_as_percent_of_the_mean_size": 19.4, "mean_absolute_difference_in_changes_between_members_as_percent_of_their_mean_size": 8.1}, "r²SCAN-D4 against ωB97M-V": {"on_each_member's_sign": {"agree": 2, "disagree": 1}, "on_each_pair's_order": {"agree": 3, "disagree": 0}, "mean_difference": 0.553, "mean_absolute_difference_as_percent_of_the_mean_size": 37.0, "mean_absolute_difference_in_changes_between_members_as_percent_of_their_mean_size": 16.0}, "B2GP-PLYP-D3(BJ) against ωB97M-V": {"on_each_member's_sign": {"agree": 3, "disagree": 0}, "on_each_pair's_order": {"agree": 3, "disagree": 0}, "mean_difference": 0.25, "mean_absolute_difference_as_percent_of_the_mean_size": 18.9, "mean_absolute_difference_in_changes_between_members_as_percent_of_their_mean_size": 15.3}, "CCSD(T) against ωB97M-V": {"on_each_member's_sign": {"agree": 3, "disagree": 0}, "on_each_pair's_order": {"agree": 3, "disagree": 0}, "mean_difference": 0.0533, "mean_absolute_difference_as_percent_of_the_mean_size": 7.6, "mean_absolute_difference_in_changes_between_members_as_percent_of_their_mean_size": 5.9}}}]}